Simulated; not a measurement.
{"formula": "WSiO5", "space_group": "C2/c", "property": "Seebeck coefficient against doping and temperature", "of": {"carriers": "holes"}, "method": {"name": "Boltzmann equation at a constant relaxation time, on HSE06's bands with spin–orbit coupling, as our own script fitted them to its levels and r²SCAN's", "program": "The DFT code and BoltzTraP2 26.3.1"}, "notes": ["BoltzTraP2 interpolated the bands from 348 k-points that symmetry leaves distinct, and misses further points near the edges by about 1 meV.", "Each mass is that of one parabolic band with as many holes and the same conductivity or Seebeck coefficient.", "The values without an axis are for grains of all orientations side by side. In so low a symmetry the axes are the conductivity's principal ones, which are found anew at each doping and temperature.", "While one sign of carrier conducts, the coefficient depends on how the relaxation time changes with energy, and not on its length. The second set of values has scattering in proportion to the density of states, which in doped crystals missed measurements by more, nearly always falling short, and sometimes had the wrong sign.", "Doping only moves the Fermi level in the static crystal's bands, which is crude at 10²¹ per cm³. Phonon drag and polarons are left out, and whether the crystal can be so doped or so heated isn't calculated.", "The remaining notes are on the crystal's structure and ground state.", "The gap in r²SCAN is typically 20 to 30% too narrow, by our tests."], "caution": "Some of these results are doubtful; see the notes after them.", "values": {"net_doping_per_cm3": [1e+18, 1e+19, 1e+20, 1e+21], "seebeck_coefficient_microvolt_per_K": {"300 K": [713, 515, 318, 135], "600 K": [783, 585, 387, 191], "900 K": [819, 621, 423, 226]}, "seebeck_coefficient_with_scattering_by_density_of_states_microvolt_per_K": {"300 K": [667, 469, 274, 100], "600 K": [746, 548, 350, 159], "900 K": [789, 590, 392, 198]}, "seebeck_coefficient_by_axis_microvolt_per_K": {"best conducting": {"300 K": [714, 516, 319, 133], "600 K": [779, 581, 383, 186], "900 K": [815, 616, 418, 220]}, "second": {"300 K": [721, 523, 326, 143], "600 K": [788, 590, 391, 194], "900 K": [818, 619, 421, 222]}, "third": {"300 K": [699, 501, 304, 125], "600 K": [784, 586, 388, 197], "900 K": [832, 634, 436, 242]}}, "conductivity_over_relaxation_time_1e18_per_ohm_m_s": {"300 K": [0.0095, 0.095, 0.95, 9.3], "600 K": [0.0085, 0.085, 0.85, 8.1], "900 K": [0.0073, 0.073, 0.73, 6.9]}, "conductivity_over_relaxation_time_by_axis_1e18_per_ohm_m_s": {"best conducting": {"300 K": [0.014, 0.14, 1.4, 13], "600 K": [0.012, 0.12, 1.2, 11], "900 K": [0.01, 0.1, 1.0, 9.5]}, "second": {"300 K": [0.0084, 0.084, 0.85, 8.7], "600 K": [0.008, 0.08, 0.8, 7.8], "900 K": [0.0069, 0.069, 0.69, 6.6]}, "third": {"300 K": [0.0065, 0.065, 0.64, 5.8], "600 K": [0.0055, 0.055, 0.54, 5.1], "900 K": [0.0049, 0.049, 0.48, 4.7]}}, "fermi_level_below_the_valence_band_top_eV": {"300 K": [-0.15, -0.09, -0.03, 0.05], "600 K": [-0.36, -0.24, -0.12, 0.02], "900 K": [-0.58, -0.4, -0.22, -0.03]}, "conductivity_mass_in_electron_masses": {"300 K": [3.0, 3.0, 3.0, 3.0], "600 K": [3.3, 3.3, 3.3, 3.5], "900 K": [3.9, 3.9, 3.9, 4.1]}, "seebeck_mass_in_electron_masses": {"300 K": [5.5, 5.5, 5.4, 5.2], "600 K": [4.7, 4.7, 4.7, 4.4], "900 K": [4.2, 4.2, 4.1, 4.0]}, "highest_power_factor_over_relaxation_time_1e10_W_per_m_K2_s": {"300 K": 17, "600 K": 30, "900 K": 35}, "doping_at_that_power_factor_per_cm3": {"300 K": 8e+20, "600 K": 1e+21, "900 K": 1e+21}, "seebeck_coefficient_at_that_power_factor_microvolt_per_K": {"300 K": 148, "600 K": 191, "900 K": 226}, "gap_of_these_bands_eV": 3.8}, "structure": {"cell": {"a": 7.431, "b": 7.417, "c": 7.341, "beta": 119.5}, "sites": [["W", "4a", 0, 0, 0], ["Si", "4e", 0, 0.3775, 0.25], ["O", "4e", 0, 0.9345, 0.25], ["O", "8f", -0.001, 0.2457, 0.072], ["O", "8f", 0.2054, 0.5005, 0.3517]], "relaxed_in": "r²SCAN", "starting_structure": "a calculated one from the Alexandria database"}, "ground_state": {"method": "r²SCAN", "program": "dft", "energy_above_hull_meV_per_atom": 62, "magnetic_order": "none"}, "notes_on_the_results": {"notes": ["The bands are r²SCAN's, corrected by a fit to HSE06's own levels at 43 k-points. Near the edges the fit misses a point that is left out of it by about 2 meV, on average.", "The bands have a gap of 3.80 eV, against a gap of 2.83 eV in r²SCAN with spin–orbit coupling.", "Within 0.3 eV of their top, the valence bands have maxima at the zone-boundary point k = (0.5, 0.5, 0) (2 valleys), at Γ (one valley, 0.11 eV lower) and at a point near k = (0.25, 0, −0.5) (2 valleys, 0.24 eV lower). Here k is in the reciprocal axes of the conventional cell. Valleys with a barrier of under 15 meV between them count as one.", "The highest power factor is sought among the dopings of 10¹⁷ to 10²¹ per cm³ that give the coefficient the carriers' own sign, and leave the Fermi level within 0.5 eV of the gap. At 600 and 900 K it is still rising at one of those limits."], "on_the_method": {"known_error": "In our only tests with gaps over 1 eV in r²SCAN, on three oxides and TiCoSb, whose gaps reach 2.2 eV, it fell short of all 14 measured coefficients, typically by a third."}}, "run_times": {"this_property": ["r²SCAN+SOC single point with band energies, 5 runs (14 atoms, 54 k-points): from 10 s (bands at 12 k-points) to 39 s (bands at 141 k-points) on 16 vCPUs (AMD EPYC), summing to 1.9 min.", "Gaussian-process model of a hybrid's correction to the bands, 3 runs: 2 to 3 s each on 4 vCPUs (Intel Xeon), summing to 8 s.", "HSE06+SOC single point with band energies, 2 runs (14 atoms, 30 k-points, light settings): 97 s (bands at 13 k-points) and 1.9 min (bands at 18 k-points) on 16 vCPUs (AMD EPYC).", "BoltzTraP2, band interpolation and Boltzmann transport (14 atoms, 13 bands, 348 irreducible k-points): 11 s on 4 vCPUs (AMD EPYC).", "BoltzTraP2, band interpolation and search for valleys (14 atoms, 13 bands, 348 irreducible k-points): 6 s on 4 vCPUs (AMD EPYC).", "Together these used 89 vCPU-minutes."]}}